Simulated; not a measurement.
{"formula": "Th2C2Se", "space_group": "C2/c", "property": "band gap", "method": {"name": "HSE06, without phonons or spin–orbit coupling, but for the values that name the coupling", "program": "dft", "known_error": "In our tests HSE06 closed several narrow gaps, of up to 0.3 eV, and an optical one of 0.75 eV. A zero can also be false where the real crystal has a lower symmetry."}, "notes": ["The calculation keeps the crystal's symmetry, so it could miss a gap that needs orbitals or charges to order, or atoms to pair."], "structure": {"cell": {"a": 14.335, "b": 4.242, "c": 6.749, "beta": 101.14}, "sites": [["Th", "8f", 0.148, 0.2037, 0.1471], ["C", "8f", 0.2205, 0.3671, 0.5287], ["Se", "4e", 0, 0.7089, 0.25]], "relaxed_in": "r²SCAN", "starting_structure": "a calculated one from the Alexandria database"}, "values": {"band_gap_eV": 0.0, "band_gap_with_spin_orbit_eV": 0.0}, "ground_state": {"method": "r²SCAN", "program": "dft", "energy_above_hull_meV_per_atom": 0, "band_gap_eV": 0.0, "band_gap_with_spin_orbit_eV": 0.0, "magnetic_order": "none"}, "notes_on_the_results": {"notes": ["When HSE06 is made self-consistent with spin–orbit coupling, there is still no gap."]}, "run_times": {"this_property": ["HSE06 single point with band energies (10 atoms, 80 k-points, bands at 8 k-points): 4.0 min on 16 vCPUs (Intel Xeon).", "r²SCAN+SOC single point with band energies (10 atoms, 144 k-points, with a search for the band edges over many further k-points): 45 s on 16 vCPUs (Intel Xeon).", "HSE06+SOC single point with band energies (10 atoms, 80 k-points, bands at 3 k-points): 8.3 min on 16 vCPUs (Intel Xeon).", "Together these used 3.5 vCPU-hours."]}}